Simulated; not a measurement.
{"formula": "Rb2RuO4", "space_group": "Pnma", "property": "altermagnetism and spin splitting", "method": {"name": "r²SCAN", "program": "dft", "known_error": "Its classing of a given order agreed with a second analysis for all 137 antiferromagnets in our tests, so it is as sure as the calculated order and structure."}, "notes": ["In the calculated order, spins are opposed in half of the Ru–Ru pairs at 5.02 Å and in all at 5.55 Å. The real crystal's pattern can be another.", "The remaining notes are on the crystal's structure and ground state.", "r²SCAN can choose the wrong magnetic order, or give one to a crystal that really has none."], "caution": "The crystal's structure or ground state is in some doubt; see the notes after the results.", "values": {"is_altermagnet": false, "largest_spin_moment_within_a_sphere_μB": 0.79, "best_other_order_less_best_altermagnet_meV_per_magnetic_atom": -1.9}, "structure": {"cell": {"a": 8.098, "b": 6.219, "c": 11.041}, "sites": [["Rb", "4c", 0.007, 0.25, 0.2045], ["Rb", "4c", 0.342, 0.25, 0.9203], ["Ru", "4c", 0.2811, 0.25, 0.5778], ["O", "4c", 0.1956, 0.25, 0.4291], ["O", "4c", 0.4984, 0.25, 0.5758], ["O", "8d", 0.2024, 0.0182, 0.6513]], "relaxed_in": "r²SCAN", "starting_structure": "a calculated one from the Materials Project"}, "ground_state": {"method": "r²SCAN", "program": "dft", "energy_above_hull_meV_per_atom": 0, "magnetic_order": "antiferromagnetic"}, "notes_on_the_results": {"notes": ["It isn't an altermagnet, since a translation takes one spin's atoms to the other's, which makes the two spins' bands the same at every k-point. Of the orders that were searched, the best altermagnet lies 1.9 meV per Ru higher. That compares the best order of each sort on the structure and k-points of the search's rougher runs, and so leaves out what each gains by relaxing.", "The remaining notes are on the crystal's structure and ground state.", "Learned potentials relaxed some other structures of this formula and put them higher, and DFT didn't calculate them, so one may still be lower.", "Without a U, the gap in r²SCAN of a compound with moments on an open d shell can be several times too narrow.", "The ground state leaves out spin–orbit coupling, which is strong on Ru, and can change or remove the moments, and with them the order and any gap."]}}